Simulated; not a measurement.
{"formula": "CsYMo2O8", "space_group": "P2/c", "property": "electronic permittivity and Born charges", "method": {"name": "HSE06 perturbation theory, with the ions held, on the structure from r²SCAN", "program": "dft", "known_error": "In our tests of HSE06 on 19 crystals without moments, the electronic permittivity was typically 2% from the measured one, and at worst 35% too low."}, "notes": ["The indices and the reflectance, at normal incidence, hold well below the gap and above the vibrations, and the polarisability is by Clausius and Mossotti's relation. A single permittivity is a mean over directions, and the single index and the reflectance follow from the mean electronic permittivity. The principal indices are listed lowest first, and the birefringence is their spread.", "Tensors have x along a and y in the plane of a and b, and a Born tensor is that of the atom at its site's listed position, with a row for each direction of the field. An element's sites are numbered in the structure's order.", "The structure's stability wasn't tested in HSE06.", "The remaining notes are on the crystal's structure and ground state.", "In a wide-gap oxide of Ti, V, Nb, Ta, Mo or W, the gap in r²SCAN is typically 0 to 15% below the measured edge of absorption, by our tests."], "structure": {"cell": {"a": 9.654, "b": 5.036, "c": 8.002, "beta": 93.01}, "sites": [["Cs", "2e", 0, 0.0602, 0.25], ["Y", "2f", 0.5, -0.0013, 0.25], ["Mo", "4g", 0.3064, 0.4783, 0.4874], ["O", "4g", 0.1421, 0.3883, 0.9746], ["O", "4g", 0.3161, 0.26, 0.3137], ["O", "4g", 0.3157, 0.2632, 0.6637], ["O", "4g", 0.434, 0.2503, 0.9959]], "relaxed_in": "r²SCAN", "starting_structure": "a calculated one from the Materials Project"}, "values": {"electronic_permittivity": 3.31, "refractive_index": 1.82, "principal_refractive_indices": [1.791, 1.823, 1.843], "birefringence": 0.052, "reflectance_below_the_gap": 0.084, "electronic_polarisability_Å3_per_formula_unit": 20.2, "electronic_permittivity_tensor": [[3.21, 0, 0.01], [0, 3.32, 0], [0.01, 0, 3.4]], "born_charges_e": [{"site": "Cs", "mean": 1.49, "tensor": [[1.85, 0, 0.01], [0, 1.43, 0], [0.05, 0, 1.19]]}, {"site": "Y", "mean": 4.16, "tensor": [[3.28, 0, -0.06], [0, 5.13, 0], [-0.03, 0, 4.07]]}, {"site": "Mo", "mean": 4.54, "tensor": [[4.21, -0.35, 0.03], [0.24, 4.22, 0.01], [0, -0.01, 5.2]]}, {"site": "O1", "mean": -1.53, "tensor": [[-2.67, -0.92, -0.11], [-0.91, -1.08, -0.02], [-0.12, -0.03, -0.86]]}, {"site": "O2", "mean": -1.9, "tensor": [[-1.16, 0.39, 0.36], [0.49, -1.94, -1.09], [0.51, -1.2, -2.6]]}, {"site": "O3", "mean": -1.88, "tensor": [[-0.99, 0.32, -0.24], [0.39, -1.92, 1.13], [-0.37, 1.23, -2.72]]}, {"site": "O4", "mean": -2.06, "tensor": [[-1.96, 1.03, -0.02], [1.26, -2.57, 0.06], [-0.02, 0.06, -1.65]]}]}, "ground_state": {"method": "r²SCAN", "program": "dft", "energy_above_hull_meV_per_atom": 0, "magnetic_order": "none"}, "run_times": {"this_property": ["HSE06 single point (24 atoms, 12 k-points): 21 s on 16 vCPUs (AMD EPYC).", "HSE06 DFPT permittivity and Born charges with their ground state (24 atoms, 12 k-points, further k-points of its own for the field's response): 90 s on 16 vCPUs (AMD EPYC).", "Together these used 30 vCPU-minutes."]}}